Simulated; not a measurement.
{"formula": "Cu2CdSiS4", "space_group": "Pmn2_1", "property": "point defect", "of": {"defect": "interstitial H"}, "method": {"name": "r²SCAN supercell at one k-point, searched from several starting structures in PBEsol, corrected for its size, and set against HSE06's band edges", "program": "VASP 6.6.1, with our DFT code for the band edges and the permittivity, and pydefect 0.10.1 for the correction", "known_error": "Hydrogen's levels were 0.07 eV from measured ones on average in eight semiconductors; formation energies were 0.5 eV off for Schottky and Frenkel pairs, nearly all in halides, and a like calculation of neutral oxygen vacancies was 0.8 eV off."}, "notes": ["Charges from +1 to −1 were calculated, in a supercell of 64 atoms whose images lie 11.8 Å apart. There, at one mean-value k-point, away from Γ, VASP relaxed twelve defect structures with PBEsol, and then, with r²SCAN, the best at each charge that the defect held. A relaxation stops, often at its first step in the second functional, once it is predicted to gain under 4 meV more in the first or 8 meV in the second, and that gain is counted. One that runs out of steps may have up to 50 meV left. The size correction (after Kumagai and Oba) uses a static permittivity of 8.5 to 9.7 by axis.", "H₂ is taken as no richer than at 1000 K and 1 bar, and all else is at 0 K. Steam and hydrogen's other gaseous compounds are counted only as solids at 0 K, so in a crystal that hydrogen reduces easily the true formation energy is higher.", "Only its likeliest places were calculated, so a lower one may have been missed. Only the nearest neighbours are listed, so longer bonds may be left out.", "The remaining notes are on the crystal's structure and ground state.", "r²SCAN puts Cu's and Ag's filled d levels too high, so such a compound's gap is typically 0.6 to 1.1 eV too narrow, and can close."], "structure": {"cell": {"a": 7.611, "b": 6.44, "c": 6.239}, "sites": [["Cu", "4b", 0.2484, 0.1752, 0], ["Cd", "2a", 0, 0.3468, 0.4969], ["Si", "2a", 0, 0.6809, 0.9934], ["S", "2a", 0, 0.359, 0.9042], ["S", "2a", 0, 0.7086, 0.3361], ["S", "4b", 0.2238, 0.8405, 0.8653]], "relaxed_in": "r²SCAN", "starting_structure": "a calculated one from the Materials Project"}, "values": {"host_band_gap_eV": 2.33, "stable_charges": [1, -1], "transition_levels": [{"charges": "+1/-1", "above_valence_band_eV": 1.23, "below_conduction_band_eV": 1.11}], "formation_energy_with_fermi_level_at_valence_band_top_eV": {"+1": 0.84, "-1": 3.3}, "formation_energy_with_fermi_level_in_mid_gap_eV": 2.01, "growth_for_these_energies": {"favours_the_defect": "most", "chemical_potentials_from_elements_at_0_K_eV": {"H": -0.71}, "in_equilibrium_with": ["H₂ gas at 1000 K and 1 bar"]}}, "ground_state": {"method": "r²SCAN", "program": "our DFT code", "energy_above_hull_meV_per_atom": 0, "magnetic_order": "none"}, "notes_on_the_results": {"notes": ["Aligned by the mean electrostatic potential, HSE06's valence-band top lies 0.75 eV below r²SCAN's, and its conduction-band bottom 0.14 eV above r²SCAN's, whose gap is 1.44 eV with the supercell's settings. Unless it is said below, a deep level stays put while those edges move, so its depth changes by that edge's shift.", "The level (+1/−1) takes more than one electron at once (negative U), and there the charge 0 lies 1.07 eV higher by a hydrogen-like estimate.", "At a charge of +1, it has 1 S at 1.39 Å, and one Cu atom has moved 0.7 Å away from it. At a charge of −1, it has 1 Si at 1.50 Å."]}, "run_times": {"this_property": ["Our DFT code, r²SCAN single point (16 atoms, 36 k-points): 34 s on 4 vCPUs (Intel Xeon).", "Our DFT code, HSE06 single point with band energies (16 atoms, 54 k-points, bands at 1 k-point): 2.4 min on 16 vCPUs (Intel Xeon).", "Our DFT code, r²SCAN single point with band energies (16 atoms, 64 k-points, bands at 4 k-points): 17 s on 4 vCPUs (AMD EPYC).", "Our DFT code, r²SCAN DFPT Γ-point phonons, permittivity and Born charges with their ground state (16 atoms, 72 k-points, 72-point k-mesh for the density and further k-points of its own for the field's response): 86 s on 16 vCPUs (AMD EPYC).", "pydefect, finite-size charge corrections, 16 runs: 2 to 3 s each on 4 vCPUs (AMD EPYC), summing to 41 s.", "Its runs, timed or not, include those on the perfect crystal, and any on an element, but not those behind its hull of competing phases."]}}